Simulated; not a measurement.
{"formula": "Rh5Ge3", "space_group": "Pbam", "property": "optical response and colour of a metal", "method": {"name": "r²SCAN", "program": "dft", "known_error": "In our tests on 21 metals, its reflectance near 633 nm missed the measured one by 4 percentage points in the median, but by 19 to 28 in copper, TiN and AuAl₂, and in an earlier test by 38 in VN."}, "notes": ["The spectrum is that of independent particles, without local fields or spin–orbit coupling. The free electrons' damping isn't calculated, but taken as 0.1 eV. The transitions between bands are smeared by 0.1 eV, and their lifetimes, which would smooth peaks and dips, are left out.", "A reflectance is a flat surface's at normal incidence, and the colour is that of its mirror reflection in daylight. They and ε are means over polarisations. The film is free-standing and has that mean ε, and the sunlight is AM1.5G. The sphere is far smaller than the wavelength, and a value for a range is a mean over photon energy.", "The lowest plasmon is taken as the first energy at which ε₁ rises through zero with an ε₂ under 2, or under 5 if that zero is sharp. The strongest peak of energy loss can lie far higher. Over 8 eV ε₁ often grazes zero, so the plasmon can be many eV wide, and another zero could have counted. Its energy hasn't been tested against measurement."], "values": {"unscreened_plasma_energy_of_free_electrons_eV": 2.55, "least_unscreened_plasma_energy_over_polarisations_eV": 2.07, "polarisation_of_plasmon_and_onset": "along c", "lowest_plasmon_eV": 20.93, "interband_onset_eV": null, "reflectance_percent": {"450 nm": 53, "550 nm": 56, "633 nm": 58, "650 nm": 58}, "permittivity_at_633_nm": {"ε1": -0.05, "ε2": 27}, "interband_ε2": {"0.5 eV": 56, "0.75 eV": 44, "1 eV": 35, "1.25 eV": 33, "1.5 eV": 31, "2 eV": 26, "3 eV": 12, "5 eV": 9.9}, "plasmonic_quality_−ε1/ε2_at_633_nm": 0.0, "colour_CIELAB": {"L*": 80, "a*": 0, "b*": 3, "C*": 3}, "sunlight_absorbed_by_an_opaque_piece_percent": 43, "daylight_through_a_10_nm_film_percent": 20, "width_of_hyperbolic_range_eV": 0.0, "absorption_of_a_small_sphere_in_water_um2_per_um3": {"400 to 700 nm": 15, "700 to 1350 nm": 4.0}, "mean_interband_ε2_from_800_to_2500_nm": 38}, "structure": {"cell": {"a": 5.482, "b": 10.497, "c": 3.943}, "sites": [["Rh", "2a", 0, 0, 0], ["Rh", "4g", 0.1596, 0.2856, 0], ["Rh", "4h", 0.1637, 0.6085, 0.5], ["Ge", "2c", 0, 0.5, 0], ["Ge", "4h", 0.0917, 0.8444, 0.5]], "relaxed_in": "r²SCAN", "starting_structure": "a calculated one from the Materials Project"}, "ground_state": {"method": "r²SCAN", "program": "dft", "energy_above_hull_meV_per_atom": 25, "magnetic_order": "none"}, "notes_on_the_results": {"notes": ["The free electrons' plasma energy is 2.55 eV (2.7 along a, 2.1 along b and 2.8 along c). The plasmon is given for light polarised along c, where the crystal conducts best. That polarisation's ε₁ first rises through zero at 0.53 eV, but with an ε₂ of 52 that is too damped to count as a plasmon. The lowest zero that is sharp, or has little loss, is the plasmon at 20.93 eV.", "Up to 8 eV, the mean ε₂ of the transitions between bands has a local peak of 11 at 6.4 eV. For light polarised along c, the ε₂ of the transitions between bands is already over 1 at 0.3 eV, the lowest energy that is looked at, so no onset is given. A clear window, in which it stays under 1 just above the plasmon, is looked for only where the plasmon lies under 5 eV.", "At 633 nm, by axis, ε is 5.5 + 21i along a, −1.8 + 26i along b and −3.9 + 33i along c. Depending on the polarisation, it reflects 51% along a, 59% along b and 64% along c, a contrast of 12 points by the unrounded values.", "The absorption of a small sphere of it in water has no strong, clear peak between 0.5 and 5 eV, but rises to 39 μm² per μm³ by 5 eV. The sphere's plasmon needs ε₁ near −3.5 and a small ε₂.", "From 1.75 eV to 2.41 eV, ε₁ is negative for one polarisation and positive for another, and that is the widest of several such stretches. But to count as hyperbolic it has to be larger in size than ε₂ in both, and no such range is 0.05 eV wide. Within that stretch it comes nearest at 2.08 eV, where ε is 5.3 + 23i along a, −2.9 + 24i along b and −6.0 + 26i along c."]}, "run_times": {"this_property": ["r²SCAN single point with independent-particle optics (16 atoms, 288 k-points, 120 empty bands): 44 min on 16 vCPUs (AMD EPYC)."]}}